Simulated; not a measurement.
{"material": "amorphous Ba₀.₅Ge₀.₅O₁.₀₉N₀.₂₇ on GaN", "family": "amorphous insulators on GaN and silicon carbide", "design": {"channel": "GaN", "host": "Ba", "guest": "Ge", "share": 0.5, "nitrogen": 0.2}, "what": "one periodic stack of amorphous Ba₀.₅Ge₀.₅O₁.₀₉N₀.₂₇ and GaN(0001), with two interfaces", "formula": "Ba23Ga120Ge23H18N134O57", "method": "Quenched from the melt with the learned potential PET-MAD, and partly relaxed in r²SCAN with the channel's inner planes held. The barriers use this stack's line-up, HSE06 edges for the channel, and dielectric-dependent PBE0 edges for the vibrating glass. The channel is two mirrored halves, whose backs are capped with hydrogen and face each other across a gap.", "check_against_measurements": {"summary": "Barriers for holes were compared with 18 photoemission values from three groups, mostly of simple oxides on GaN. A change of insulator within one group's values was 0.63 eV off, against 1.03 eV for predicting no change, but among the metal oxides alone it was hardly better than predicting no change. Barriers for electrons failed the same check (1.6 eV off, no better than no change), and oxynitrides, the interface's own dipole and the other properties are unchecked.", "properties": {"barrier for holes": {"bar": "missed, with an error in a change of 0.63 eV, where 0.5 was allowed and predicting no change gives 1.03", "least_change_taken_as_resolved": "0.65 eV"}}, "failed": {"barrier for electrons": "an error in a change of 1.63 eV, against a bar of 0.50 and 1.60 for predicting no change"}}, "known_limit": "Against 12 measured cases on GaN and SiC, ten of this method's conduction edges were within about 0.8 eV, as often high as low. MgO's was about 3 eV too low, and that of an oxide of Al and Ti 1.5 eV too high. So a change in the barrier for electrons between insulators was no better than predicting none.", "caveats": ["By our own rule, a cell is partly crystallised if its cations' strongest Bragg peak is over half a perfect crystal's. Glassy ones have 0.15 to 0.4 of it, and some lie between.", "The hybrid's gaps of these glasses can miss those of real films by about 2 eV either way. Silica's is 9.9 eV against a measured 8.9 (Afanas'ev and Stesmans, 2000), and MgO's barriers on GaN are 2.3 eV for holes and 0.1 for electrons, against a measured 1.2 and 2.8 (Supardan and colleagues, 2019)."], "quench_ps": 13.8, "partly_crystallised": false, "strongest_bragg_peak_of_the_cations": 0.212, "barriers_ev": {"electrons": null, "holes": null}, "r2scan_gap_at_one_k_point_ev": 0.047, "largest_force_left_ev_angstrom": 0.067, "structure_from_learned_potential": {"lattice_angstrom": [[9.567, 5.524, 0.0], [-9.567, 5.524, 0.0], [0.0, 0.0, 50.144]], "sites_fractional": [["Ga", 0.0009, 0.502, 0.5568], ["Ga", 0.1653, 0.8322, 0.5581], ["Ga", 0.0038, 0.0008, 0.56], ["Ga", 0.1661, 0.3352, 0.5595], ["Ga", 0.334, 0.6668, 0.5583], ["Ga", 0.3402, 0.1671, 0.5603], ["Ga", 0.5022, 0.5058, 0.5571], ["Ga", 0.6693, 0.8392, 0.5578], ["Ga", 0.5003, 0.9987, 0.5579], ["Ga", 0.6675, 0.3346, 0.5608], ["Ga", 0.8323, 0.6693, 0.5588], ["Ga", 0.8327, 0.1688, 0.5585], ["N", 0.1672, 0.6667, 0.5455], ["N", 0.3323, 0.9991, 0.5465], ["N", 0.1718, 0.1688, 0.5486], ["N", 0.331, 0.4991, 0.5463], ["N", 0.4999, 0.8328, 0.546], ["N", 0.5026, 0.3364, 0.5471], ["N", 0.669, 0.672, 0.5452], ["N", 0.8392, 0.0048, 0.5464], ["N", 0.6667, 0.169, 0.5464], ["N", 0.8326, 0.5009, 0.5475], ["N", 0.9995, 0.8348, 0.5467], ["N", 0.0004, 0.3349, 0.5462], ["Ga", 0.167, 0.6669, 0.5069], ["Ga", 0.3332, 0.0001, 0.5075], ["Ga", 0.1676, 0.1668, 0.5083], ["Ga", 0.3327, 0.4998, 0.5074], ["Ga", 0.5, 0.8332, 0.5072], ["Ga", 0.5005, 0.3333, 0.5079], ["Ga", 0.6672, 0.6676, 0.507], ["Ga", 0.8344, 0.0006, 0.5075], ["Ga", 0.6669, 0.1674, 0.5076], ["Ga", 0.8324, 0.4997, 0.5077], ["Ga", 0.9997, 0.8337, 0.5076], ["Ga", 0.0001, 0.3331, 0.5072], ["N", 0.0, 0.5, 0.495], ["N", 0.1667, 0.8333, 0.495], ["N", 0.0, 0.0, 0.495], ["N", 0.1667, 0.3333, 0.495], ["N", 0.3333, 0.6667, 0.495], ["N", 0.3333, 0.1667, 0.495], ["N", 0.5, 0.5, 0.495], ["N", 0.6667, 0.8333, 0.495], ["N", 0.5, 0.0, 0.495], ["N", 0.6667, 0.3333, 0.495], ["N", 0.8333, 0.6667, 0.495], ["N", 0.8333, 0.1667, 0.495], ["Ga", 0.0, 0.5, 0.456], ["Ga", 0.1667, 0.8333, 0.456], ["Ga", 0.0, 0.0, 0.456], ["Ga", 0.1667, 0.3333, 0.456], ["Ga", 0.3333, 0.6667, 0.456], ["Ga", 0.3333, 0.1667, 0.456], ["Ga", 0.5, 0.5, 0.456], ["Ga", 0.6667, 0.8333, 0.456], ["Ga", 0.5, 0.0, 0.456], ["Ga", 0.6667, 0.3333, 0.456], ["Ga", 0.8333, 0.6667, 0.456], ["Ga", 0.8333, 0.1667, 0.456], ["N", 0.1667, 0.6667, 0.4432], ["N", 0.3333, 1.0, 0.4432], ["N", 0.1667, 0.1667, 0.4432], ["N", 0.3333, 0.5, 0.4432], ["N", 0.5, 0.8333, 0.4432], ["N", 0.5, 0.3333, 0.4432], ["N", 0.6667, 0.6667, 0.4432], ["N", 0.8333, 1.0, 0.4432], ["N", 0.6667, 0.1667, 0.4432], ["N", 0.8333, 0.5, 0.4432], ["N", 0.0, 0.8333, 0.4432], ["N", 1.0, 0.3333, 0.4432], ["Ga", 0.1667, 0.6667, 0.4042], ["Ga", 0.3333, 1.0, 0.4042], ["Ga", 0.1667, 0.1667, 0.4042], ["Ga", 0.3333, 0.5, 0.4042], ["Ga", 0.5, 0.8333, 0.4042], ["Ga", 0.5, 0.3333, 0.4042], ["Ga", 0.6667, 0.6667, 0.4042], ["Ga", 0.8333, 1.0, 0.4042], ["Ga", 0.6667, 0.1667, 0.4042], ["Ga", 0.8333, 0.5, 0.4042], ["Ga", 0.0, 0.8333, 0.4042], ["Ga", 1.0, 0.3333, 0.4042], ["N", 0.0, 0.5, 0.3914], ["N", 0.1667, 0.8333, 0.3914], ["N", 0.0, 0.0, 0.3914], ["N", 0.1667, 0.3333, 0.3914], ["N", 0.3333, 0.6667, 0.3914], ["N", 0.3333, 0.1667, 0.3914], ["N", 0.5, 0.5, 0.3914], ["N", 0.6667, 0.8333, 0.3914], ["N", 0.5, 0.0, 0.3914], ["N", 0.6667, 0.3333, 0.3914], ["N", 0.8333, 0.6667, 0.3914], ["N", 0.8333, 0.1667, 0.3914], ["Ga", 0.0, 0.5, 0.3524], ["Ga", 0.1667, 0.8333, 0.3524], ["Ga", 0.0, 0.0, 0.3524], ["Ga", 0.1667, 0.3333, 0.3524], ["Ga", 0.3333, 0.6667, 0.3524], ["Ga", 0.3333, 0.1667, 0.3524], ["Ga", 0.5, 0.5, 0.3524], ["Ga", 0.6667, 0.8333, 0.3524], ["Ga", 0.5, 0.0, 0.3524], ["Ga", 0.6667, 0.3333, 0.3524], ["Ga", 0.8333, 0.6667, 0.3524], ["Ga", 0.8333, 0.1667, 0.3524], ["N", 0.1667, 0.6667, 0.3396], ["N", 0.3333, 1.0, 0.3396], ["N", 0.1667, 0.1667, 0.3396], ["N", 0.3333, 0.5, 0.3396], ["N", 0.5, 0.8333, 0.3396], ["N", 0.5, 0.3333, 0.3396], ["N", 0.6667, 0.6667, 0.3396], ["N", 0.8333, 1.0, 0.3396], ["N", 0.6667, 0.1667, 0.3396], ["N", 0.8333, 0.5, 0.3396], ["N", 0.0, 0.8333, 0.3396], ["N", 1.0, 0.3333, 0.3396], ["H", 0.3333, 1.0, 0.3193], ["H", 0.1667, 0.1667, 0.3193], ["H", 0.3333, 0.5, 0.3193], ["H", 0.5, 0.8333, 0.3193], ["H", 0.6667, 0.6667, 0.3193], ["H", 0.6667, 0.1667, 0.3193], ["H", 0.8333, 0.5, 0.3193], ["H", 0.0, 0.8333, 0.3193], ["H", 1.0, 0.3333, 0.3193], ["Ga", 0.0032, 0.499, 0.996], ["Ga", 0.1692, 0.8336, 0.0], ["Ga", 0.0033, 0.9983, 1.0], ["Ga", 0.1671, 0.3297, 0.9995], ["Ga", 0.3331, 0.6659, 0.011], ["Ga", 0.3372, 0.166, 0.0013], ["Ga", 0.5041, 0.4969, 0.9986], ["Ga", 0.6647, 0.8299, 0.001], ["Ga", 0.4986, 0.9981, 0.0017], ["Ga", 0.6703, 0.3309, 0.0004], ["Ga", 0.8382, 0.6644, 0.0013], ["Ga", 0.8297, 0.1607, 0.0006], ["N", 0.1642, 0.6642, 0.0134], ["N", 0.3333, 0.999, 0.0134], ["N", 0.1693, 0.1662, 0.0125], ["N", 0.3357, 0.4975, 0.0113], ["N", 0.502, 0.833, 0.0146], ["N", 0.5025, 0.3329, 0.0128], ["N", 0.6675, 0.664, 0.0116], ["N", 0.8345, 0.9958, 0.0122], ["N", 0.6666, 0.1637, 0.0134], ["N", 0.838, 0.4966, 0.0122], ["N", 0.0034, 0.834, 0.0131], ["N", 0.0003, 0.3312, 0.0105], ["Ga", 0.1623, 0.6661, 0.053], ["Ga", 0.333, 0.9997, 0.0524], ["Ga", 0.1668, 0.166, 0.052], ["Ga", 0.3338, 0.4962, 0.0528], ["Ga", 0.5033, 0.8364, 0.0538], ["Ga", 0.5008, 0.3332, 0.052], ["Ga", 0.667, 0.6661, 0.0517], ["Ga", 0.8343, 0.9999, 0.0519], ["Ga", 0.6671, 0.1671, 0.0523], ["Ga", 0.8342, 0.4992, 0.0515], ["Ga", 0.0005, 0.8339, 0.0521], ["Ga", 0.9998, 0.3339, 0.051], ["N", 0.0, 0.5, 0.0646], ["N", 0.1667, 0.8333, 0.0646], ["N", 0.0, 0.0, 0.0646], ["N", 0.1667, 0.3333, 0.0646], ["N", 0.3333, 0.6667, 0.0646], ["N", 0.3333, 0.1667, 0.0646], ["N", 0.5, 0.5, 0.0646], ["N", 0.6667, 0.8333, 0.0646], ["N", 0.5, 0.0, 0.0646], ["N", 0.6667, 0.3333, 0.0646], ["N", 0.8333, 0.6667, 0.0646], ["N", 0.8333, 0.1667, 0.0646], ["Ga", 0.0, 0.5, 0.1036], ["Ga", 0.1667, 0.8333, 0.1036], ["Ga", 0.0, 0.0, 0.1036], ["Ga", 0.1667, 0.3333, 0.1036], ["Ga", 0.3333, 0.6667, 0.1036], ["Ga", 0.3333, 0.1667, 0.1036], ["Ga", 0.5, 0.5, 0.1036], ["Ga", 0.6667, 0.8333, 0.1036], ["Ga", 0.5, 0.0, 0.1036], ["Ga", 0.6667, 0.3333, 0.1036], ["Ga", 0.8333, 0.6667, 0.1036], ["Ga", 0.8333, 0.1667, 0.1036], ["N", 0.1667, 0.6667, 0.1164], ["N", 0.3333, 1.0, 0.1164], ["N", 0.1667, 0.1667, 0.1164], ["N", 0.3333, 0.5, 0.1164], ["N", 0.5, 0.8333, 0.1164], ["N", 0.5, 0.3333, 0.1164], ["N", 0.6667, 0.6667, 0.1164], ["N", 0.8333, 1.0, 0.1164], ["N", 0.6667, 0.1667, 0.1164], ["N", 0.8333, 0.5, 0.1164], ["N", 0.0, 0.8333, 0.1164], ["N", 1.0, 0.3333, 0.1164], ["Ga", 0.1667, 0.6667, 0.1554], ["Ga", 0.3333, 1.0, 0.1554], ["Ga", 0.1667, 0.1667, 0.1554], ["Ga", 0.3333, 0.5, 0.1554], ["Ga", 0.5, 0.8333, 0.1554], ["Ga", 0.5, 0.3333, 0.1554], ["Ga", 0.6667, 0.6667, 0.1554], ["Ga", 0.8333, 1.0, 0.1554], ["Ga", 0.6667, 0.1667, 0.1554], ["Ga", 0.8333, 0.5, 0.1554], ["Ga", 0.0, 0.8333, 0.1554], ["Ga", 1.0, 0.3333, 0.1554], ["N", 0.0, 0.5, 0.1681], ["N", 0.1667, 0.8333, 0.1681], ["N", 0.0, 0.0, 0.1681], ["N", 0.1667, 0.3333, 0.1681], ["N", 0.3333, 0.6667, 0.1681], ["N", 0.3333, 0.1667, 0.1681], ["N", 0.5, 0.5, 0.1681], ["N", 0.6667, 0.8333, 0.1681], ["N", 0.5, 0.0, 0.1681], ["N", 0.6667, 0.3333, 0.1681], ["N", 0.8333, 0.6667, 0.1681], ["N", 0.8333, 0.1667, 0.1681], ["Ga", 0.0, 0.5, 0.2072], ["Ga", 0.1667, 0.8333, 0.2072], ["Ga", 0.0, 0.0, 0.2072], ["Ga", 0.1667, 0.3333, 0.2072], ["Ga", 0.3333, 0.6667, 0.2072], ["Ga", 0.3333, 0.1667, 0.2072], ["Ga", 0.5, 0.5, 0.2072], ["Ga", 0.6667, 0.8333, 0.2072], ["Ga", 0.5, 0.0, 0.2072], ["Ga", 0.6667, 0.3333, 0.2072], ["Ga", 0.8333, 0.6667, 0.2072], ["Ga", 0.8333, 0.1667, 0.2072], ["N", 0.1667, 0.6667, 0.2199], ["N", 0.3333, 1.0, 0.2199], ["N", 0.1667, 0.1667, 0.2199], ["N", 0.3333, 0.5, 0.2199], ["N", 0.5, 0.8333, 0.2199], ["N", 0.5, 0.3333, 0.2199], ["N", 0.6667, 0.6667, 0.2199], ["N", 0.8333, 1.0, 0.2199], ["N", 0.6667, 0.1667, 0.2199], ["N", 0.8333, 0.5, 0.2199], ["N", 0.0, 0.8333, 0.2199], ["N", 1.0, 0.3333, 0.2199], ["H", 0.3333, 1.0, 0.2403], ["H", 0.1667, 0.1667, 0.2403], ["H", 0.3333, 0.5, 0.2403], ["H", 0.5, 0.8333, 0.2403], ["H", 0.6667, 0.6667, 0.2403], ["H", 0.6667, 0.1667, 0.2403], ["H", 0.8333, 0.5, 0.2403], ["H", 0.0, 0.8333, 0.2403], ["H", 1.0, 0.3333, 0.2403], ["O", 0.6601, 0.3179, 0.5983], ["O", 0.5587, 0.8632, 0.739], ["Ba", 0.223, 0.909, 0.6748], ["O", 0.2599, 0.5811, 0.8372], ["Ge", 0.3377, 0.9874, 0.9494], ["O", 0.3154, 0.6735, 0.5952], ["O", 0.8954, 0.6901, 0.839], ["Ba", 0.6662, 0.5124, 0.809], ["O", 0.3727, 0.1664, 0.5972], ["O", 0.0749, 0.725, 0.7322], ["Ge", 0.5204, 0.3351, 0.9491], ["N", 0.683, 0.8512, 0.5961], ["O", 0.0535, 0.1052, 0.805], ["O", 0.1923, 0.6947, 0.6418], ["Ge", 0.7828, 0.7438, 0.8533], ["O", 0.8941, 0.3192, 0.762], ["O", 0.9036, 0.3924, 0.7049], ["Ge", 0.5103, 0.8176, 0.7062], ["N", 0.3428, 0.1629, 0.9595], ["Ba", 0.1659, 0.5266, 0.6814], ["Ba", 0.7782, 0.0166, 0.766], ["O", 0.48, 0.4759, 0.7755], ["O", 0.63, 0.5841, 0.8624], ["Ge", 0.1774, 0.1646, 0.949], ["Ba", 0.7508, 0.463, 0.7315], ["O", 0.0415, 0.9323, 0.7089], ["Ba", 0.1399, 0.9209, 0.8901], ["O", 0.5019, 0.4762, 0.9609], ["O", 0.5276, 0.122, 0.6436], ["Ge", 0.8356, 0.0113, 0.6095], ["O", 0.8686, 0.8576, 0.8801], ["O", 0.8662, 0.6771, 0.9649], ["O", 0.6528, 0.5082, 0.6862], ["N", 0.0771, 0.8888, 0.7707], ["Ba", 0.159, 0.1961, 0.7063], ["O", 0.1797, 0.3178, 0.9615], ["O", 0.9705, 0.7001, 0.9173], ["Ba", 0.055, 0.3579, 0.8017], ["O", 0.8052, 0.1515, 0.8176], ["N", 0.8771, 0.0137, 0.6443], ["Ge", 0.0202, 0.9795, 0.637], ["O", 0.5072, 0.5434, 0.593], ["O", 0.7253, 0.8286, 0.8314], ["N", 0.2257, 0.1978, 0.7582], ["Ba", 0.3235, 0.6588, 0.9441], ["O", 0.6278, 0.9116, 0.6812], ["Ba", 0.8115, 0.8194, 0.9315], ["O", 0.9926, 0.9989, 0.5985], ["O", 0.989, 0.3643, 0.6433], ["Ge", 0.189, 0.8131, 0.7596], ["O", 0.2076, 0.697, 0.7799], ["Ge", 0.1711, 0.5439, 0.8685], ["Ge", 0.965, 0.3241, 0.7306], ["Ba", 0.7793, 0.1702, 0.6717], ["O", 0.0248, 0.0191, 0.9619], ["O", 0.6618, 0.9808, 0.9162], ["O", 0.1519, 0.3441, 0.597], ["Ge", 0.64, 0.987, 0.9507], ["O", 0.9075, 0.1505, 0.72], ["O", 0.6529, 0.3167, 0.9634], ["Ba", 0.3779, 0.3702, 0.8849], ["O", 0.7966, 0.129, 0.9633], ["N", 0.0118, 0.3561, 0.8626], ["O", 0.1327, 0.7944, 0.594], ["Ba", 0.3699, 0.6158, 0.7563], ["N", 0.8994, 0.3, 0.8769], ["O", 0.507, 0.0054, 0.5946], ["N", 0.318, 0.065, 0.8015], ["O", 0.3522, 0.9584, 0.7495], ["Ba", 0.9735, 0.297, 0.9306], ["O", 0.1814, 0.0997, 0.6503], ["Ba", 0.3476, 0.3468, 0.6273], ["Ge", 0.4429, 0.0834, 0.7749], ["Ge", 0.0135, 0.6761, 0.9501], ["O", 0.1498, 0.4226, 0.7299], ["O", 0.6311, 0.83, 0.9636], ["O", 0.7989, 0.6558, 0.5953], ["Ge", 0.4187, 0.126, 0.8345], ["O", 0.5251, 0.2546, 0.7608], ["Ba", 0.786, 0.8, 0.6838], ["O", 0.4418, 0.3713, 0.7226], ["Ba", 0.8208, 0.5408, 0.6376], ["O", 0.3467, 0.7778, 0.6948], ["Ba", 0.8431, 0.5204, 0.8818], ["N", 0.1814, 0.8321, 0.9614], ["O", 0.0141, 0.4994, 0.5963], ["Ba", 0.4882, 0.8401, 0.6344], ["N", 0.6024, 0.2718, 0.8287], ["Ge", 0.1643, 0.0728, 0.7851], ["O", 0.9823, 0.813, 0.6478], ["O", 0.5805, 0.0633, 0.7866], ["Ba", 0.9335, 0.0824, 0.8515], ["Ba", 0.5026, 0.7748, 0.858], ["O", 0.1581, 0.1678, 0.9143], ["O", 0.5088, 0.6485, 0.7076], ["Ba", 0.1665, 0.7795, 0.8248], ["Ge", 0.5188, 0.1547, 0.61], ["O", 0.3429, 0.419, 0.6754], ["Ge", 0.4051, 0.3222, 0.757], ["N", 0.4806, 0.9942, 0.8415], ["N", 0.8481, 0.1724, 0.5966], ["Ge", 0.9867, 0.8289, 0.7374], ["O", 0.3574, 0.9846, 0.9149], ["N", 0.4815, 0.9736, 0.9637], ["O", 0.1162, 0.6677, 0.8718], ["N", 0.0344, 0.5267, 0.9577], ["Ge", 0.6382, 0.1274, 0.8213], ["Ge", 0.6617, 0.6826, 0.6071], ["Ge", 0.1665, 0.6715, 0.6079], ["O", 0.6389, 0.6488, 0.6407], ["O", 0.2891, 0.5599, 0.8947], ["O", 0.8086, 0.7222, 0.7382], ["Ge", 0.9965, 0.3307, 0.6101], ["Ba", 0.5878, 0.1425, 0.8923], ["O", 0.5468, 0.3422, 0.9145], ["Ge", 0.4922, 0.4903, 0.695], ["O", 0.3121, 0.1386, 0.8585]]}, "structure_after_r2scan": {"lattice_angstrom": [[9.567, 5.524, 0.0], [-9.567, 5.524, 0.0], [0.0, 0.0, 50.144]], "sites_fractional": [["Ga", 0.0003, 0.5022, 0.5572], ["Ga", 0.1642, 0.8325, 0.5585], ["Ga", 0.0027, 0.0004, 0.5605], ["Ga", 0.1658, 0.3353, 0.5597], ["Ga", 0.3331, 0.6672, 0.5589], ["Ga", 0.3397, 0.1678, 0.5606], ["Ga", 0.5004, 0.5047, 0.5576], ["Ga", 0.6677, 0.8388, 0.5583], ["Ga", 0.4997, 0.9998, 0.5583], ["Ga", 0.6678, 0.3362, 0.5603], ["Ga", 0.8311, 0.6693, 0.5594], ["Ga", 0.8318, 0.169, 0.559], ["N", 0.1666, 0.667, 0.5458], ["N", 0.3316, 0.9995, 0.5468], ["N", 0.1705, 0.1684, 0.5488], ["N", 0.3303, 0.4999, 0.5465], ["N", 0.4989, 0.8335, 0.5463], ["N", 0.502, 0.3366, 0.547], ["N", 0.6676, 0.6716, 0.5456], ["N", 0.8381, 0.0045, 0.5468], ["N", 0.6664, 0.1694, 0.5464], ["N", 0.8332, 0.5025, 0.5474], ["N", 0.9983, 0.8347, 0.5469], ["N", 0.9999, 0.3351, 0.5465], ["Ga", 0.1671, 0.6669, 0.5071], ["Ga", 0.3331, 0.0001, 0.5077], ["Ga", 0.1674, 0.1668, 0.5084], ["Ga", 0.3326, 0.5, 0.5075], ["Ga", 0.4998, 0.8333, 0.5074], ["Ga", 0.5003, 0.3334, 0.5078], ["Ga", 0.6671, 0.6676, 0.5072], ["Ga", 0.8343, 0.0006, 0.5077], ["Ga", 0.6669, 0.1673, 0.5076], ["Ga", 0.8326, 0.5001, 0.5077], ["Ga", 0.9994, 0.8336, 0.5077], ["Ga", 0.0, 0.3332, 0.5074], ["N", 0.0, 0.5, 0.495], ["N", 0.1667, 0.8333, 0.495], ["N", 0.0, 0.0, 0.495], ["N", 0.1667, 0.3333, 0.495], ["N", 0.3333, 0.6667, 0.495], ["N", 0.3333, 0.1667, 0.495], ["N", 0.5, 0.5, 0.495], ["N", 0.6667, 0.8333, 0.495], ["N", 0.5, 0.0, 0.495], ["N", 0.6667, 0.3333, 0.495], ["N", 0.8333, 0.6667, 0.495], ["N", 0.8333, 0.1667, 0.495], ["Ga", 0.0, 0.5, 0.456], ["Ga", 0.1667, 0.8333, 0.456], ["Ga", 0.0, 0.0, 0.456], ["Ga", 0.1667, 0.3333, 0.456], ["Ga", 0.3333, 0.6667, 0.456], ["Ga", 0.3333, 0.1667, 0.456], ["Ga", 0.5, 0.5, 0.456], ["Ga", 0.6667, 0.8333, 0.456], ["Ga", 0.5, 0.0, 0.456], ["Ga", 0.6667, 0.3333, 0.456], ["Ga", 0.8333, 0.6667, 0.456], ["Ga", 0.8333, 0.1667, 0.456], ["N", 0.1667, 0.6667, 0.4432], ["N", 0.3333, 1.0, 0.4432], ["N", 0.1667, 0.1667, 0.4432], ["N", 0.3333, 0.5, 0.4432], ["N", 0.5, 0.8333, 0.4432], ["N", 0.5, 0.3333, 0.4432], ["N", 0.6667, 0.6667, 0.4432], ["N", 0.8333, 1.0, 0.4432], ["N", 0.6667, 0.1667, 0.4432], ["N", 0.8333, 0.5, 0.4432], ["N", 0.0, 0.8333, 0.4432], ["N", 1.0, 0.3333, 0.4432], ["Ga", 0.1667, 0.6667, 0.4042], ["Ga", 0.3333, 1.0, 0.4042], ["Ga", 0.1667, 0.1667, 0.4042], ["Ga", 0.3333, 0.5, 0.4042], ["Ga", 0.5, 0.8333, 0.4042], ["Ga", 0.5, 0.3333, 0.4042], ["Ga", 0.6667, 0.6667, 0.4042], ["Ga", 0.8333, 1.0, 0.4042], ["Ga", 0.6667, 0.1667, 0.4042], ["Ga", 0.8333, 0.5, 0.4042], ["Ga", 0.0, 0.8333, 0.4042], ["Ga", 1.0, 0.3333, 0.4042], ["N", 0.0, 0.5, 0.3914], ["N", 0.1667, 0.8333, 0.3914], ["N", 0.0, 0.0, 0.3914], ["N", 0.1667, 0.3333, 0.3914], ["N", 0.3333, 0.6667, 0.3914], ["N", 0.3333, 0.1667, 0.3914], ["N", 0.5, 0.5, 0.3914], ["N", 0.6667, 0.8333, 0.3914], ["N", 0.5, 0.0, 0.3914], ["N", 0.6667, 0.3333, 0.3914], ["N", 0.8333, 0.6667, 0.3914], ["N", 0.8333, 0.1667, 0.3914], ["Ga", 0.0, 0.5, 0.3524], ["Ga", 0.1667, 0.8333, 0.3524], ["Ga", 0.0, 0.0, 0.3524], ["Ga", 0.1667, 0.3333, 0.3524], ["Ga", 0.3333, 0.6667, 0.3524], ["Ga", 0.3333, 0.1667, 0.3524], ["Ga", 0.5, 0.5, 0.3524], ["Ga", 0.6667, 0.8333, 0.3524], ["Ga", 0.5, 0.0, 0.3524], ["Ga", 0.6667, 0.3333, 0.3524], ["Ga", 0.8333, 0.6667, 0.3524], ["Ga", 0.8333, 0.1667, 0.3524], ["N", 0.1667, 0.6667, 0.3396], ["N", 0.3333, 1.0, 0.3396], ["N", 0.1667, 0.1667, 0.3396], ["N", 0.3333, 0.5, 0.3396], ["N", 0.5, 0.8333, 0.3396], ["N", 0.5, 0.3333, 0.3396], ["N", 0.6667, 0.6667, 0.3396], ["N", 0.8333, 1.0, 0.3396], ["N", 0.6667, 0.1667, 0.3396], ["N", 0.8333, 0.5, 0.3396], ["N", 0.0, 0.8333, 0.3396], ["N", 1.0, 0.3333, 0.3396], ["H", 0.3333, 1.0, 0.3193], ["H", 0.1667, 0.1667, 0.3193], ["H", 0.3333, 0.5, 0.3193], ["H", 0.5, 0.8333, 0.3193], ["H", 0.6667, 0.6667, 0.3193], ["H", 0.6667, 0.1667, 0.3193], ["H", 0.8333, 0.5, 0.3193], ["H", 0.0, 0.8333, 0.3193], ["H", 1.0, 0.3333, 0.3193], ["Ga", 0.0057, 0.5038, 0.9964], ["Ga", 0.1674, 0.8306, 0.0006], ["Ga", 0.0008, 0.997, 0.0], ["Ga", 0.1686, 0.3324, 0.9997], ["Ga", 0.333, 0.6649, 0.9979], ["Ga", 0.335, 0.1661, 0.0014], ["Ga", 0.4991, 0.4973, 0.999], ["Ga", 0.6613, 0.8311, 0.0014], ["Ga", 0.4974, 0.9961, 0.002], ["Ga", 0.6685, 0.331, 0.0002], ["Ga", 0.8346, 0.6646, 0.0017], ["Ga", 0.8299, 0.1624, 0.0001], ["N", 0.1657, 0.6649, 0.0134], ["N", 0.3322, 0.9998, 0.0134], ["N", 0.1672, 0.1649, 0.0127], ["N", 0.3341, 0.4958, 0.0125], ["N", 0.4988, 0.8319, 0.0144], ["N", 0.5011, 0.3324, 0.0128], ["N", 0.6652, 0.6646, 0.012], ["N", 0.8342, 0.9975, 0.0124], ["N", 0.6664, 0.1647, 0.0133], ["N", 0.8354, 0.4968, 0.0124], ["N", 0.0014, 0.8336, 0.0135], ["N", 0.9994, 0.332, 0.0106], ["Ga", 0.1665, 0.666, 0.0515], ["Ga", 0.3328, 0.9995, 0.0522], ["Ga", 0.1667, 0.1668, 0.0518], ["Ga", 0.3336, 0.5001, 0.0514], ["Ga", 0.4989, 0.8323, 0.0524], ["Ga", 0.5004, 0.3338, 0.0518], ["Ga", 0.666, 0.6661, 0.0515], ["Ga", 0.8336, 0.9998, 0.0516], ["Ga", 0.6667, 0.1666, 0.052], ["Ga", 0.8346, 0.4993, 0.0513], ["Ga", 0.0008, 0.8338, 0.052], ["Ga", 0.0001, 0.3343, 0.0507], ["N", 0.0, 0.5, 0.0646], ["N", 0.1667, 0.8333, 0.0646], ["N", 0.0, 0.0, 0.0646], ["N", 0.1667, 0.3333, 0.0646], ["N", 0.3333, 0.6667, 0.0646], ["N", 0.3333, 0.1667, 0.0646], ["N", 0.5, 0.5, 0.0646], ["N", 0.6667, 0.8333, 0.0646], ["N", 0.5, 0.0, 0.0646], ["N", 0.6667, 0.3333, 0.0646], ["N", 0.8333, 0.6667, 0.0646], ["N", 0.8333, 0.1667, 0.0646], ["Ga", 0.0, 0.5, 0.1036], ["Ga", 0.1667, 0.8333, 0.1036], ["Ga", 0.0, 0.0, 0.1036], ["Ga", 0.1667, 0.3333, 0.1036], ["Ga", 0.3333, 0.6667, 0.1036], ["Ga", 0.3333, 0.1667, 0.1036], ["Ga", 0.5, 0.5, 0.1036], ["Ga", 0.6667, 0.8333, 0.1036], ["Ga", 0.5, 0.0, 0.1036], ["Ga", 0.6667, 0.3333, 0.1036], ["Ga", 0.8333, 0.6667, 0.1036], ["Ga", 0.8333, 0.1667, 0.1036], ["N", 0.1667, 0.6667, 0.1164], ["N", 0.3333, 1.0, 0.1164], ["N", 0.1667, 0.1667, 0.1164], ["N", 0.3333, 0.5, 0.1164], ["N", 0.5, 0.8333, 0.1164], ["N", 0.5, 0.3333, 0.1164], ["N", 0.6667, 0.6667, 0.1164], ["N", 0.8333, 1.0, 0.1164], ["N", 0.6667, 0.1667, 0.1164], ["N", 0.8333, 0.5, 0.1164], ["N", 0.0, 0.8333, 0.1164], ["N", 1.0, 0.3333, 0.1164], ["Ga", 0.1667, 0.6667, 0.1554], ["Ga", 0.3333, 1.0, 0.1554], ["Ga", 0.1667, 0.1667, 0.1554], ["Ga", 0.3333, 0.5, 0.1554], ["Ga", 0.5, 0.8333, 0.1554], ["Ga", 0.5, 0.3333, 0.1554], ["Ga", 0.6667, 0.6667, 0.1554], ["Ga", 0.8333, 1.0, 0.1554], ["Ga", 0.6667, 0.1667, 0.1554], ["Ga", 0.8333, 0.5, 0.1554], ["Ga", 0.0, 0.8333, 0.1554], ["Ga", 1.0, 0.3333, 0.1554], ["N", 0.0, 0.5, 0.1681], ["N", 0.1667, 0.8333, 0.1681], ["N", 0.0, 0.0, 0.1681], ["N", 0.1667, 0.3333, 0.1681], ["N", 0.3333, 0.6667, 0.1681], ["N", 0.3333, 0.1667, 0.1681], ["N", 0.5, 0.5, 0.1681], ["N", 0.6667, 0.8333, 0.1681], ["N", 0.5, 0.0, 0.1681], ["N", 0.6667, 0.3333, 0.1681], ["N", 0.8333, 0.6667, 0.1681], ["N", 0.8333, 0.1667, 0.1681], ["Ga", 0.0, 0.5, 0.2072], ["Ga", 0.1667, 0.8333, 0.2072], ["Ga", 0.0, 0.0, 0.2072], ["Ga", 0.1667, 0.3333, 0.2072], ["Ga", 0.3333, 0.6667, 0.2072], ["Ga", 0.3333, 0.1667, 0.2072], ["Ga", 0.5, 0.5, 0.2072], ["Ga", 0.6667, 0.8333, 0.2072], ["Ga", 0.5, 0.0, 0.2072], ["Ga", 0.6667, 0.3333, 0.2072], ["Ga", 0.8333, 0.6667, 0.2072], ["Ga", 0.8333, 0.1667, 0.2072], ["N", 0.1667, 0.6667, 0.2199], ["N", 0.3333, 1.0, 0.2199], ["N", 0.1667, 0.1667, 0.2199], ["N", 0.3333, 0.5, 0.2199], ["N", 0.5, 0.8333, 0.2199], ["N", 0.5, 0.3333, 0.2199], ["N", 0.6667, 0.6667, 0.2199], ["N", 0.8333, 1.0, 0.2199], ["N", 0.6667, 0.1667, 0.2199], ["N", 0.8333, 0.5, 0.2199], ["N", 0.0, 0.8333, 0.2199], ["N", 1.0, 0.3333, 0.2199], ["H", 0.3333, 1.0, 0.2403], ["H", 0.1667, 0.1667, 0.2403], ["H", 0.3333, 0.5, 0.2403], ["H", 0.5, 0.8333, 0.2403], ["H", 0.6667, 0.6667, 0.2403], ["H", 0.6667, 0.1667, 0.2403], ["H", 0.8333, 0.5, 0.2403], ["H", 0.0, 0.8333, 0.2403], ["H", 1.0, 0.3333, 0.2403], ["O", 0.6648, 0.3249, 0.5978], ["O", 0.5517, 0.873, 0.7393], ["Ba", 0.1959, 0.8996, 0.6801], ["O", 0.2178, 0.5704, 0.8334], ["Ge", 0.3328, 0.9898, 0.95], ["O", 0.3144, 0.676, 0.5958], ["O", 0.8638, 0.6865, 0.8353], ["Ba", 0.6352, 0.5062, 0.8091], ["O", 0.3748, 0.1713, 0.5974], ["O", 0.0729, 0.7491, 0.73], ["Ge", 0.514, 0.3342, 0.9492], ["N", 0.6776, 0.8495, 0.5968], ["O", 0.025, 0.1024, 0.8061], ["O", 0.1901, 0.6991, 0.6422], ["Ge", 0.7611, 0.7462, 0.852], ["O", 0.8734, 0.338, 0.761], ["O", 0.8932, 0.4059, 0.7035], ["Ge", 0.5006, 0.8269, 0.7068], ["N", 0.3371, 0.163, 0.9599], ["Ba", 0.1614, 0.5332, 0.6818], ["Ba", 0.7633, 0.0374, 0.768], ["O", 0.4287, 0.4767, 0.7802], ["O", 0.6057, 0.5874, 0.8608], ["Ge", 0.1685, 0.1607, 0.9491], ["Ba", 0.7213, 0.4487, 0.7319], ["O", 0.003, 0.9346, 0.7105], ["Ba", 0.1295, 0.9194, 0.8904], ["O", 0.5011, 0.4761, 0.9616], ["O", 0.5407, 0.1436, 0.6435], ["Ge", 0.8319, 0.0095, 0.6098], ["O", 0.858, 0.8503, 0.8791], ["O", 0.8592, 0.6808, 0.9654], ["O", 0.6275, 0.5015, 0.6874], ["N", 0.0542, 0.8902, 0.7707], ["Ba", 0.1369, 0.1983, 0.7079], ["O", 0.1705, 0.3105, 0.9622], ["O", 0.965, 0.6974, 0.9174], ["Ba", 0.0307, 0.3567, 0.8052], ["O", 0.7783, 0.1506, 0.8174], ["N", 0.8703, 0.0091, 0.6447], ["Ge", 0.0123, 0.9724, 0.6379], ["O", 0.5023, 0.5381, 0.5936], ["O", 0.702, 0.839, 0.8329], ["N", 0.1977, 0.1955, 0.7589], ["Ba", 0.3119, 0.6979, 0.9345], ["O", 0.6156, 0.9186, 0.6813], ["Ba", 0.7987, 0.811, 0.9307], ["O", 0.9881, 0.9952, 0.5992], ["O", 0.9949, 0.3629, 0.6438], ["Ge", 0.1806, 0.8361, 0.7583], ["O", 0.2066, 0.7258, 0.7784], ["Ge", 0.1382, 0.5312, 0.8661], ["Ge", 0.9507, 0.3398, 0.7305], ["Ba", 0.7774, 0.1763, 0.6718], ["O", 0.0188, 0.013, 0.9623], ["O", 0.6501, 0.9711, 0.9166], ["O", 0.1527, 0.3439, 0.5973], ["Ge", 0.6391, 0.9909, 0.9509], ["O", 0.8921, 0.165, 0.7206], ["O", 0.6478, 0.317, 0.9634], ["Ba", 0.3671, 0.3697, 0.8847], ["O", 0.7969, 0.1362, 0.9628], ["N", 0.9665, 0.37, 0.8604], ["O", 0.1316, 0.7965, 0.5944], ["Ba", 0.3492, 0.6289, 0.7567], ["N", 0.8563, 0.2887, 0.8792], ["O", 0.5084, 0.0116, 0.595], ["N", 0.2907, 0.0654, 0.8021], ["O", 0.3384, 0.9882, 0.7482], ["Ba", 0.9742, 0.3118, 0.9294], ["O", 0.1728, 0.0914, 0.6515], ["Ba", 0.3409, 0.3407, 0.6291], ["Ge", 0.4215, 0.0986, 0.7761], ["Ge", 0.005, 0.6778, 0.9505], ["O", 0.135, 0.4322, 0.7303], ["O", 0.6413, 0.8419, 0.9644], ["O", 0.7958, 0.6563, 0.5959], ["Ge", 0.3915, 0.1228, 0.8354], ["O", 0.502, 0.2766, 0.7651], ["Ba", 0.765, 0.7934, 0.6838], ["O", 0.4204, 0.387, 0.7259], ["Ba", 0.8104, 0.5351, 0.6383], ["O", 0.3342, 0.7864, 0.6973], ["Ba", 0.8348, 0.518, 0.8793], ["N", 0.1743, 0.8367, 0.9621], ["O", 0.0132, 0.4995, 0.5968], ["Ba", 0.4828, 0.8492, 0.6348], ["N", 0.5732, 0.2708, 0.8299], ["Ge", 0.136, 0.0724, 0.7862], ["O", 0.9694, 0.8055, 0.6497], ["O", 0.5589, 0.0756, 0.7864], ["Ba", 0.8988, 0.091, 0.8562], ["Ba", 0.4611, 0.7587, 0.8541], ["O", 0.1496, 0.1626, 0.9147], ["O", 0.4911, 0.6546, 0.7066], ["Ba", 0.1288, 0.7715, 0.8238], ["Ge", 0.5237, 0.1639, 0.6098], ["O", 0.3237, 0.4158, 0.6765], ["Ge", 0.3722, 0.3315, 0.7598], ["N", 0.4576, 0.9951, 0.8416], ["N", 0.8473, 0.1726, 0.5972], ["Ge", 0.9604, 0.8258, 0.7383], ["O", 0.3451, 0.9667, 0.9158], ["N", 0.4824, 0.9834, 0.9639], ["O", 0.1249, 0.685, 0.8714], ["N", 0.0259, 0.5301, 0.9584], ["Ge", 0.6142, 0.1307, 0.8221], ["Ge", 0.6555, 0.6798, 0.6073], ["Ge", 0.1641, 0.6728, 0.6084], ["O", 0.6322, 0.6436, 0.6409], ["O", 0.2718, 0.5487, 0.8894], ["O", 0.7865, 0.702, 0.7392], ["Ge", 0.9976, 0.3309, 0.6104], ["Ba", 0.5879, 0.1445, 0.8931], ["O", 0.5346, 0.3392, 0.9147], ["Ge", 0.4715, 0.4918, 0.6964], ["O", 0.2826, 0.1352, 0.8586]]}, "definitions": "The barrier for holes is the channel's valence edge less the insulator's, and that for electrons is the insulator's conduction edge less the channel's. By our own rule, the glass's valence edge passes over one filled level for every 20 anions, which in oxides usually puts it 0.2 to 0.7 eV under the highest, and with nitrogen can put it further. Its conduction edge passes over up to as many empty levels that are spread over fewer than ten atoms.", "notes_on_the_results": {"why_null": "Most of this design's stacks have no gap, so charge can cross their interfaces and pin the line-up. The mean barriers are left null, as are those of each stack with no gap."}, "run_times": ["r²SCAN and HSE06 on the channel's crystal (4 atoms): 11 s on 16 vCPUs (Intel Xeon).", "melt, quench and vibrations of the glass with PET-MAD, 6 runs (104 atoms): 1,590 to 1,900 s each on 4 vCPUs (AMD EPYC).", "r²SCAN relaxation of the glass in the DFT code, 5 runs (104 atoms): 403 to 1,474 s each on 16 vCPUs (AMD EPYC, Intel Xeon).", "levels of the glass in the DFT code, once with HSE06 and twice with dielectric-dependent PBE0, 5 runs (104 atoms): 392 to 840 s each on 16 vCPUs (AMD EPYC, Intel Xeon).", "r²SCAN relaxation of the glass in the DFT code, with no result: 1,217 s on 16 vCPUs (Intel Xeon).", "melt and quench of the insulator on the channel with PET-MAD, 10 runs (285 atoms): 791 to 2,849 s each on 16 vCPUs (AMD EPYC, Intel Xeon).", "r²SCAN relaxation of the stack in the DFT code, 10 runs (375 atoms): 544 to 3,599 s each on 16 vCPUs (AMD EPYC, Intel Xeon)."]}